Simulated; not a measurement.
{"formula": "Mg5Rh3", "space_group": "I4/mmm", "property": "electric field gradients and quadrupole couplings", "method": {"name": "r²SCAN", "program": "dft", "known_error": "In our tests on 74 crystals, 83 quadrupole couplings of various elements lay typically 10% from the measured ones, and within 25% four times in five, though small ones can be far off."}, "notes": ["The gradients are for atoms at rest. Vzz is the tensor's principal value of largest size. A coupling is the size of eQVzz/h, for the isotope's tabulated quadrupole moment Q (Stone, IAEA, INDC(NDS)-0833, 2021). A site's number counts its element's sites in the structure's order."], "caution": "Some of these results are doubtful; see the notes after them.", "structure": {"cell": {"a": 4.462, "c": 12.778}, "sites": [["Mg", "2a", 0, 0, 0], ["Mg", "8g", 0, 0.5, 0.1362], ["Rh", "2b", 0, 0, 0.5], ["Rh", "4e", 0, 0, 0.2483]], "relaxed_in": "r²SCAN", "starting_structure": "a calculated one from the Alexandria database"}, "values": {"sites": {"Mg1": {"Vzz_1e21_V_per_m2": -0.38, "asymmetry": 0.0, "Vzz_axis": "along c", "isotope": "25Mg", "quadrupole_coupling_size_MHz": 1.85, "highest_NQR_line_MHz": 0.555}, "Mg2": {"Vzz_1e21_V_per_m2": -0.44, "asymmetry": 0.06, "Vzz_axis": "at right angles to c", "isotope": "25Mg", "quadrupole_coupling_size_MHz": 2.11, "highest_NQR_line_MHz": 0.632}, "Rh1": {"Vzz_1e21_V_per_m2": -2.99, "asymmetry": 0.0}, "Rh2": {"Vzz_1e21_V_per_m2": 3.4, "asymmetry": 0.0}}}, "ground_state": {"method": "r²SCAN", "program": "dft", "energy_above_hull_meV_per_atom": 23, "magnetic_order": "none"}, "notes_on_the_results": {"notes": ["At Rh1 and Rh2, a coarser mesh of k-points may change the gradient by up to a quarter, or by 0.04 × 10²¹ V/m² where it is small."]}, "run_times": {"this_property": ["r²SCAN single point with electric field gradients (8 atoms, 3,200 k-points): 9 s on 16 vCPUs (AMD EPYC).", "r²SCAN single point with electric field gradients (8 atoms, 1,600 k-points): 16 s on 4 vCPUs (AMD EPYC).", "Together these used 3.5 vCPU-minutes."]}}